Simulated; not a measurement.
{"formula": "Li7Ba2", "space_group": "R-3m", "property": "plasma frequency and Fermi velocity", "method": {"name": "r²SCAN", "program": "The DFT code and BoltzTraP2 26.3.1", "known_error": "In our tests on 28 metals, its plasma frequencies missed the measured ones by 13% in the median and were mostly too high, most of all in the magnets Fe and FeSn, at 1.7 and 2.6 times the measured."}, "notes": ["BoltzTraP2 interpolated the bands from 2317 irreducible k-points. The sums over the Fermi surface are at 300 K, without spin–orbit coupling. The plasma frequency is Drude's, unscreened. All electrons are taken to have one mean free path λ, which isn't calculated. Correlations that make electrons heavier are left out."], "structure": {"cell": {"a": 6.606, "c": 45.224}, "sites": [["Li", "3a", 0, 0, 0], ["Li", "6c", 0, 0, 0.1137], ["Li", "6c", 0, 0, 0.2211], ["Li", "9d", 0.5, 0, 0.5], ["Li", "18h", 0.164, 0.836, 0.9404], ["Ba", "6c", 0, 0, 0.3499], ["Ba", "6c", 0, 0, 0.448]], "relaxed_in": "r²SCAN", "starting_structure": "a calculated one from the Alexandria database"}, "values": {"plasma_frequency_eV": 2.33, "rms_fermi_velocity_1e5_m_per_s": 3.25, "resistivity_times_mean_free_path_1e-16_ohm_m2": 32.2, "lowest_plasma_frequency_eV": 2.2, "highest_plasma_frequency_eV": 2.57, "resistivity_times_mean_free_path_along_best_axis_1e-16_ohm_m2": 26.3, "resistivity_times_mean_free_path_along_worst_axis_1e-16_ohm_m2": 36.3}, "ground_state": {"method": "r²SCAN", "program": "dft", "energy_above_hull_meV_per_atom": 11, "magnetic_order": "none"}, "notes_on_the_results": {"notes": ["The plasma frequency is 2.20 eV in the ab plane and 2.57 along c, with a root mean square of 2.33. On their own k-mesh, these sums have 0.62 states per eV and atom at the Fermi level.", "The resistivity times λ is 36.3 × 10⁻¹⁶ Ω m² in the ab plane and 26.3 along c, with a harmonic mean of 32.2."]}, "run_times": {"this_property": ["r²SCAN single point with band energies, 12 runs (18 atoms, 100 k-points): from 7 s (bands at 19 k-points) to 2.1 min (bands at 1,159 k-points) on 16 vCPUs (Intel Xeon), summing to 9.6 min.", "BoltzTraP2, band interpolation and Boltzmann transport, 6 runs (18 atoms, 15 bands): from 2 s (19 irreducible k-points) to 35 s (2,317 irreducible k-points) on 4 vCPUs (Intel Xeon), summing to 52 s.", "Together these used 2.6 vCPU-hours."]}}